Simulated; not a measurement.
{"formula": "K2Co3F8", "space_group": "C2/m", "property": "relaxed structure and formation energy", "method": {"name": "r²SCAN+U (U = 2.3 eV on Co)", "program": "dft", "known_error": "On oxides and halides with a U in our tests, it missed measured formation enthalpies by 0.03 eV per atom and volumes by 1% on average. Its competing phases and elements may have used any of our builds. Put on one zero, their energies agreed within 0.13 meV per atom in nine of ten, but about one magnetic run in fifty ended in another state."}, "notes": ["A learned potential took the relaxation's first steps, and DFT finished it. No distortion of lower symmetry was looked for, except any that an order of spins or orbitals brings, so the crystal may be unstable against one.", "The hull is built from a list of measured and predicted phases of these elements, in the same method. Most of those were relaxed by a learned potential and then loosely by DFT, which in a few left the potential's cell as it was.", "The energies of the metals with a U, and of O₂, F₂ and Cl₂, each have a shift that is fitted to measured formation enthalpies.", "In our tests on fluorides of Cr and Co, the method favoured the metal's higher valence by about 0.2 eV per metal atom, which bears on the energy above the hull.", "A label such as Co1 counts that element's sites, in the structure's order.", "The formation energy is relative to bcc K, Co's fitted energy and F₂'s fitted energy.", "Our list of phases has no other structure of this formula, so none was compared.", "In our tests on five chlorides and bromides, the gap in r²SCAN with a U was up to 1.5 eV too narrow. We have tested no fluoride, whose gap may be several eV too narrow.", "r²SCAN+U can choose the wrong magnetic order, or give one to a crystal that really has none."], "caution": "Some of these results are doubtful; see the notes after them.", "structure": {"cell": {"a": 12.31, "b": 6.361, "c": 5.391, "beta": 108.96}, "sites": [["K", "4i", 0.2759, 0, 0.8299], ["Co", "2a", 0, 0, 0], ["Co", "4h", 0, 0.2561, 0.5], ["F", "4i", 0.0906, 0, 0.4065], ["F", "4i", 0.3988, 0, 0.5288], ["F", "8j", 0.0924, 0.2197, 0.8849]], "relaxed_in": "r²SCAN+U (U = 2.3 eV on Co)", "before_relaxation": {"source": "a calculated one from the Alexandria database", "space_group": "C2/m", "cell": {"a": 12.526, "b": 6.413, "c": 5.488, "beta": 109.76}, "sites": [["K", "4i", 0.2773, 0, 0.8272], ["Co", "2a", 0, 0, 0], ["Co", "4h", 0, 0.258, 0.5], ["F", "4i", 0.0914, 0, 0.4039], ["F", "4i", 0.3991, 0, 0.5308], ["F", "8j", 0.0921, 0.2167, 0.8807]]}}, "values": {"formation_energy_eV_per_atom": -2.563, "energy_above_hull_meV_per_atom": 54, "band_gap_eV": 3.76, "gap_is_direct": true, "least_direct_gap_eV": 3.76, "density_g_per_cm3": 3.39, "volume_Å3_per_atom": 15.36, "magnetic_order": "ferromagnetic", "kind_of_order_is_decided_in_this_method": false, "net_moment_μB_per_formula_unit": 9.0, "dimensions_of_bonding": 3, "is_polar": false, "nearest_neighbours_Å": {"Co–F": 2.02, "K–F": 2.55}, "neighbours": {"K": "6 F at 2.55 to 2.75 Å [distorted KF₆ trigonal prism]", "Co1": "6 F (4 at 2.02 and 2 at 2.11 Å) [CoF₆ octahedron, angles 81 to 99°]", "Co2": "6 F (4 at 2.03 and 2 at 2.13 Å) [CoF₆ octahedron, angles 80 to 101°]", "F1": "3 Co (1 at 2.11 and 2 at 2.13 Å) and 1 K at 2.65 Å", "F2": "2 Co at 2.03 Å (100° apart) and 1 K at 2.55 Å", "F3": "2 Co at 2.02 and 2.03 Å (102° apart) and 2 K at 2.56 and 2.75 Å"}, "shortest_distances_of_other_pairs_Å": {"Co–Co": 3.1, "K–Co": 3.66, "K–K": 3.83}, "lowest_mixture_of_other_formulas": [{"formula": "KCoF3", "space_group": "Pm-3m", "share_of_atoms": 0.769, "formation_energy_eV_per_atom": -2.694, "structure_is_from": "the Materials Project"}, {"formula": "CoF2", "space_group": "P4_2/mnm", "share_of_atoms": 0.231, "formation_energy_eV_per_atom": -2.363, "structure_is_from": "the Materials Project"}], "energy_above_that_mixture_meV_per_atom": 54}, "notes_on_the_results": {"notes": ["Through its 6 F, each Co shares edges with 4 Co. That count leaves out K.", "The relaxed crystal is itself among the listed phases, one from Alexandria.", "The magnetic order is undecided, since the lowest states are too close to rank with confidence.", "Occupations of the d shells' natural orbitals, out of 1 for each spin, with U = 2.3 eV on Co: Co1, majority 1.00 × 5 and minority 1.00 × 2, 0.10, 0.08, 0.03; Co2, majority 1.00 × 5 and minority 1.00 × 2, 0.09, 0.08, 0.03.", "The electrons with a U may settle in several states, and this is the lowest that a search found in this cell.", "The band gap is direct, at the zone-boundary point k = (0, 0, 0.5). Both edges of the gap belong to the minority spin. The conduction bands are as low at the zone-boundary point k = (0.5, 0.5, 0), to within 0.01 eV. Here k is in the reciprocal axes of the conventional cell."]}, "run_times": {"relaxation_and_ground_state": ["The learned potential PET-OMat, first guess at the structure, which DFT may not use (13 atoms): 8 s on 4 vCPUs (Intel Xeon).", "r²SCAN+U single point, 16 runs: from 7 s (13 atoms, 32 k-points, light settings) to 24 s (13 atoms, 48 k-points, spin-polarised) on 4 vCPUs (AMD EPYC), summing to 3.6 min.", "r²SCAN+U single point, 9 runs (spin-polarised): from 6 s (26 atoms, 16 k-points, light settings) to 27 s (13 atoms, 192 k-points) on 16 vCPUs (AMD EPYC), summing to 2.0 min.", "r²SCAN+U search for the lowest filling of the orbitals, 2 runs (13 atoms, 16 k-points, spin-polarised, light settings): 12 s to 2.5 min each on 4 vCPUs (AMD EPYC).", "r²SCAN+U relaxation (13 atoms, 48 k-points, spin-polarised, 5 steps): 15 s on 16 vCPUs (AMD EPYC).", "r²SCAN+U single point with band energies, 2 runs (13 atoms, 192 k-points, spin-polarised): 14 s (bands at 29 k-points) and 20 s (bands at 109 k-points) on 16 vCPUs (AMD EPYC).", "Together these used 71 vCPU-minutes."]}}